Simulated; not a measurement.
{"series": "Core levels after a step on Ge(100)-(2×1), with one OH and one H on each dimer, and every OH on the same side of the row: M(NMe₂)₄ binds at O–H and loses NMe₂ as HNMe₂", "what_changes": "the central atom M", "about": "These values are gathered from the members' own records, and the series may have further members that aren't given here. A pair of members is compared in the methods that have both. The methods disagree on it if two put it in opposite orders, each by more than any stated margin, and it's otherwise too close to tell if one is within that margin. Signs are counted likewise. A percentage is null where the mean size is within the margin. Agreement between methods doesn't show that they're right.", "quantities": [{"quantity": "N 1s binding energy from the clean face's vacuum level, in eV", "methods_and_checks": ["Plane-wave PAW DFT in VASP 6.6.1, as the difference of total energies with and without a core hole, corrected on a surface for the hole's periodic images. Each functional takes the same structure, which r²SCAN+rVV10 in our DFT code relaxed, mostly from a learned potential's proposal. Each element's binding energies are tied to one measured line, so the functionals' agreement on their size shows little, and it's their changes between members that test them. The runs have a frozen core, and on our test molecules r²SCAN's 2p shifts of Al, Si, P and S were on average 6 to 7% larger than all-electron PySCF's, by up to 0.6 eV, and some metals' were off by as large a share or more. A small shift whose initial- and final-state parts nearly cancel can be off by a larger one. A member with unlike atoms of an element gives the sort that its note names. Unless the quantity names an element, that atom can be of another element from one member to the next, as the one that binds comes first. Outside metals each face has its own zero, its vacuum level, so a change of binding energy between faces includes that of their potentials, and spectra wouldn't show it as it stands. Members can differ in their site and coverage, and their own records have the known errors."], "members": [{"member": "Hf", "note": "1s of N in C6H18HfN3, bonded to 2 C and Hf; its sort is unchecked against measurements", "r²SCAN": 402.56, "HSE06": 402.62, "PBEsol": 402.71}, {"member": "Sn", "note": "1s of N in C6H18N3Sn, bonded to 2 C and Sn; its sort is unchecked against measurements", "r²SCAN": 403.06, "HSE06": 403.1, "PBEsol": 403.2}, {"member": "Ti", "note": "1s of N in C6H18N3Ti, bonded to 2 C and Ti; its sort is unchecked against measurements", "r²SCAN": 402.46, "HSE06": 402.52, "PBEsol": 402.61}, {"member": "Zr", "note": "1s of N in C6H18N3Zr, bonded to 2 C and Zr; its sort is unchecked against measurements", "r²SCAN": 402.56, "HSE06": 402.61, "PBEsol": 402.71}], "agreement": {"margin": 0.1, "all methods": {"on_each_member's_sign": {"agree": 4, "disagree": 0}, "on_each_pair's_order": {"agree": 3, "disagree": 0, "too_close_to_tell": 3}}, "HSE06 against r²SCAN": {"on_each_member's_sign": {"agree": 4, "disagree": 0}, "on_each_pair's_order": {"agree": 3, "disagree": 0, "too_close_to_tell": 3}, "mean_difference": 0.0525, "mean_absolute_difference_as_percent_of_the_mean_size": 0.0, "mean_absolute_difference_in_changes_between_members_as_percent_of_their_mean_size": 3.9}, "PBEsol against r²SCAN": {"on_each_member's_sign": {"agree": 4, "disagree": 0}, "on_each_pair's_order": {"agree": 3, "disagree": 0, "too_close_to_tell": 3}, "mean_difference": 0.147, "mean_absolute_difference_as_percent_of_the_mean_size": 0.0, "mean_absolute_difference_in_changes_between_members_as_percent_of_their_mean_size": 1.7}}}, {"quantity": "C 1s binding energy from the clean face's vacuum level, in eV", "methods_and_checks": ["Plane-wave PAW DFT in VASP 6.6.1, as the difference of total energies with and without a core hole, corrected on a surface for the hole's periodic images. Each functional takes the same structure, which r²SCAN+rVV10 in our DFT code relaxed, mostly from a learned potential's proposal. Each element's binding energies are tied to one measured line, so the functionals' agreement on their size shows little, and it's their changes between members that test them. The runs have a frozen core, and on our test molecules r²SCAN's 2p shifts of Al, Si, P and S were on average 6 to 7% larger than all-electron PySCF's, by up to 0.6 eV, and some metals' were off by as large a share or more. A small shift whose initial- and final-state parts nearly cancel can be off by a larger one. A member with unlike atoms of an element gives the sort that its note names. Unless the quantity names an element, that atom can be of another element from one member to the next, as the one that binds comes first. Outside metals each face has its own zero, its vacuum level, so a change of binding energy between faces includes that of their potentials, and spectra wouldn't show it as it stands. Members can differ in their site and coverage, and their own records have the known errors."], "members": [{"member": "Hf", "note": "1s of C in C6H18HfN3, bonded to 3 H and N; its sort is unchecked against measurements", "r²SCAN": 290.27, "HSE06": 290.29, "PBEsol": 290.21}, {"member": "Sn", "note": "1s of C in C6H18N3Sn, bonded to 3 H and N; its sort is unchecked against measurements", "r²SCAN": 290.3, "HSE06": 290.33, "PBEsol": 290.24}, {"member": "Ti", "note": "1s of C in C6H18N3Ti, bonded to 3 H and N; its sort is unchecked against measurements", "r²SCAN": 289.87, "HSE06": 289.91, "PBEsol": 289.8}, {"member": "Zr", "note": "1s of C in C6H18N3Zr, bonded to 3 H and N; its sort is unchecked against measurements", "r²SCAN": 290.36, "HSE06": 290.38, "PBEsol": 290.32}], "agreement": {"margin": 0.1, "all methods": {"on_each_member's_sign": {"agree": 4, "disagree": 0}, "on_each_pair's_order": {"agree": 3, "disagree": 0, "too_close_to_tell": 3}}, "HSE06 against r²SCAN": {"on_each_member's_sign": {"agree": 4, "disagree": 0}, "on_each_pair's_order": {"agree": 3, "disagree": 0, "too_close_to_tell": 3}, "mean_difference": 0.0275, "mean_absolute_difference_as_percent_of_the_mean_size": 0.0, "mean_absolute_difference_in_changes_between_members_as_percent_of_their_mean_size": 4.7}, "PBEsol against r²SCAN": {"on_each_member's_sign": {"agree": 4, "disagree": 0}, "on_each_pair's_order": {"agree": 3, "disagree": 0, "too_close_to_tell": 3}, "mean_difference": -0.0575, "mean_absolute_difference_as_percent_of_the_mean_size": 0.0, "mean_absolute_difference_in_changes_between_members_as_percent_of_their_mean_size": 6.0}}}]}